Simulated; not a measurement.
{"material": "amorphous In₅₇Sn₄₃ oxide", "family": "amorphous oxide semiconductors", "design": {"base": "In", "second": "Sn", "second_percent": 43, "third": null, "third_percent": 0, "fourth": null, "fourth_percent": 0}, "nominal_atomic_percent": {"In": 20.99, "O": 63.17, "Sn": 15.84}, "method": "One cell of this glass, which learned potentials quenched from the melt and DFT then relaxed. One cell's values scatter about the glass's. Springs kept the hot anions from pairing. So fast a quench leaves more disorder than a real glass has, and the composition may really crystallise or unmix. VASP then calculated the cells in r²SCAN+rVV10 at one k-point, without spin. A cell counts as relaxed if no force is over 0.15 eV/Å. A learned potential proposes how the ions follow a strain or a field, and directions in which it slides are pinned. That can leave one cell's modulus a fifth too high. The moduli are Voigt's averages, an upper bound. Neighbours are counted within 1.32 times the cation's usual distance to its three nearest anions, and their means are over the cations. The mean bond length averages each kind of bond's median. The formation energy is from the elements' crystals and molecules, whose runs had their own cutoff and k-meshes, with no correction. The electrons' responses are plain r²SCAN's. ε∞ is from our DFT code, by perturbation theory on a 3×3×3 mesh, with the cells as VASP had relaxed them. The ions' part of κ is VASP's, with Born charges from a finite field at one k-point. The spectrum is VASP's, of independent electrons on a 3×3×3 mesh, with the empty bands raised by HSE06's shift. Tauc's line is fitted where α is 30,000 to 200,000 per cm, and no gap is given where it ends well below the cells' lowest transitions. The index is at 633 nm, from our DFT code's ε∞, with that spectrum's dispersion.", "check_against_measurements": {"summary": "Against measurements on dense films and bulk glasses of oxides and oxynitrides, this method's mean error, and its root-mean-square error in a change, were: density 1% low and 5% (45 cases); Young's modulus 18% low and 21% (29 cases); index 1% high and 3% (34 cases); dielectric constant κ 3% low and 37% (76 cases); Tauc gap 13% low and 23% (31 cases, and 1 with no value). Over amorphous materials of all sorts, they were 1% high and 2% for 50 bond lengths, and 1% high and 13% for 53 coordination numbers. No formation energy or thermal conductivity was compared. Those cases had ε∞ from VASP's finite field at one k-point, so the index and κ with our DFT code's ε∞ haven't been compared with measurements.", "properties": {"density": {"bar": "met", "least_change_taken_as_resolved": "12%"}, "Young's modulus": {"bar": "missed, with an error in a change of 21% (23% among films), against a bar of 11% and 64% for predicting no change", "least_change_taken_as_resolved": "26%"}, "refractive index": {"bar": "missed, with an error in a change of 4.1% among films, against a bar of 3.5% and 19% for predicting no change", "least_change_taken_as_resolved": "7%"}, "dielectric constant κ": {"bar": "missed, with an error in a change of 37% (45% among films), against a bar of 15% and 90% for predicting no change", "least_change_taken_as_resolved": "57%"}, "mean bond length": {"bar": "missed, with an error in a change of 2.7% among films, against a bar of 2% and 22% for predicting no change", "least_change_taken_as_resolved": "4%"}, "mean coordination number": {"bar": "missed, with an error in a change of 13% (15% among films), against a bar of 10% and 69% for predicting no change", "least_change_taken_as_resolved": "17%"}}}, "atoms_in_the_cell": {"In": 20, "O": 62, "Sn": 16}, "density_g_per_cm3": 6.797, "youngs_modulus_gpa": 110.115, "mean_coordination": 5.833, "mean_bond_length_angstrom": 2.129, "formation_energy_ev_per_atom": -1.772, "static_dielectric_constant": 16.781, "refractive_index": 2.189, "tauc_gap_ev": 2.088, "bulk_modulus_gpa": 105.03, "shear_modulus_gpa": 41.545, "electronic_dielectric_constant": 4.474, "hse06_gap_between_levels_at_gamma_ev": 1.995, "failures": [], "structure_from_the_learned_potential": {"cubic_cell_side_angstrom": 10.829, "positions_angstrom": {"In": [[6.531, 0.891, 4.755], [6.357, 5.556, 6.513], [4.165, 0.374, 10.057], [10.329, 7.142, 1.421], [9.445, 3.981, 1.729], [9.525, 8.765, 9.224], [3.152, 6.621, 5.989], [3.887, 3.416, 8.041], [9.08, 5.712, 9.447], [3.472, 7.035, 1.898], [10.384, 1.843, 10.249], [1.61, 9.76, 4.626], [0.247, 7.119, 6.63], [1.072, 4.883, 3.729], [5.841, 8.208, 8.365], [6.974, 8.389, 0.684], [2.393, 8.071, 9.195], [5.144, 5.652, 10.144], [7.556, 0.289, 8.352], [9.975, 1.451, 4.455]], "O": [[9.421, 7.484, 5.214], [10.723, 9.075, 2.235], [4.933, 3.625, 9.76], [5.288, 8.372, 2.338], [4.116, 9.398, 8.614], [7.129, 7.637, 6.843], [2.689, 9.033, 1.511], [7.757, 4.823, 2.618], [6.266, 2.81, 1.117], [5.619, 3.258, 4.128], [6.256, 10.543, 6.822], [2.164, 10.41, 9.871], [3.736, 9.752, 4.108], [6.514, 1.178, 10.005], [9.955, 4.329, 8.077], [8.134, 1.679, 5.701], [1.177, 0.799, 3.886], [7.09, 9.471, 4.443], [8.591, 2.095, 8.643], [2.087, 6.678, 7.716], [6.4, 6.465, 4.485], [10.427, 2.78, 5.993], [10.092, 5.723, 3.028], [5.472, 7.621, 10.434], [5.387, 10.346, 0.605], [2.647, 3.4, 3.419], [7.4, 9.288, 9.372], [8.095, 10.089, 1.143], [9.566, 7.068, 8.038], [1.118, 5.186, 5.785], [8.32, 7.759, 2.592], [3.182, 0.988, 1.423], [8.189, 4.849, 5.614], [4.559, 1.24, 5.466], [9.163, 10.085, 7.418], [1.475, 7.812, 5.086], [10.452, 5.224, 0.182], [6.83, 3.757, 7.704], [5.131, 6.226, 8.088], [8.803, 7.429, 10.776], [2.182, 10.63, 6.547], [1.273, 3.095, 0.557], [3.806, 6.713, 4.001], [0.675, 1.882, 8.467], [1.673, 5.843, 1.897], [5.742, 0.616, 2.877], [4.108, 1.289, 8.249], [4.505, 8.438, 6.205], [3.018, 6.404, 10.503], [2.509, 2.771, 6.518], [0.681, 8.869, 8.001], [9.792, 10.102, 4.749], [8.724, 2.548, 0.424], [10.399, 10.58, 9.822], [0.29, 0.819, 1.227], [0.668, 8.061, 10.611], [8.384, 0.936, 3.049], [7.35, 4.977, 10.275], [2.034, 4.213, 8.89], [10.776, 3.065, 3.064], [4.781, 5.397, 1.456], [4.312, 4.626, 6.193]], "Sn": [[6.988, 0.94, 1.294], [8.62, 3.261, 6.85], [1.659, 4.941, 10.788], [6.974, 3.102, 9.757], [4.196, 10.563, 6.838], [1.613, 1.967, 2.253], [4.207, 10.255, 2.239], [8.339, 8.982, 6.01], [0.979, 9.868, 0.658], [0.876, 3.665, 7.268], [8.894, 9.703, 2.974], [5.286, 8.171, 4.351], [0.977, 10.789, 8.178], [5.899, 4.196, 2.462], [8.364, 6.208, 4.05], [3.817, 3.029, 4.997]]}}, "structure_relaxed_by_dft": {"cubic_cell_side_angstrom": 10.822, "positions_angstrom": {"In": [[6.522, 0.894, 4.747], [6.351, 5.548, 6.508], [4.153, 0.376, 10.053], [10.336, 7.13, 1.427], [9.422, 3.97, 1.733], [9.522, 8.751, 9.237], [3.149, 6.617, 5.988], [3.879, 3.409, 8.035], [9.065, 5.702, 9.441], [3.466, 7.037, 1.892], [10.368, 1.842, 10.24], [1.599, 9.749, 4.606], [0.247, 7.109, 6.632], [1.076, 4.892, 3.727], [5.829, 8.211, 8.349], [6.961, 8.391, 0.678], [2.397, 8.064, 9.185], [5.134, 5.651, 10.132], [7.56, 0.282, 8.359], [9.976, 1.463, 4.436]], "O": [[9.419, 7.478, 5.218], [10.718, 9.075, 2.239], [4.918, 3.616, 9.762], [5.291, 8.361, 2.334], [4.102, 9.399, 8.609], [7.125, 7.633, 6.836], [2.686, 9.036, 1.517], [7.745, 4.815, 2.629], [6.259, 2.817, 1.124], [5.624, 3.235, 4.128], [6.253, 10.538, 6.828], [2.151, 10.422, 9.859], [3.741, 9.746, 4.109], [6.508, 1.173, 10.002], [9.947, 4.325, 8.072], [8.123, 1.689, 5.686], [1.19, 0.807, 3.884], [7.089, 9.476, 4.443], [8.587, 2.097, 8.634], [2.086, 6.665, 7.719], [6.394, 6.455, 4.484], [10.424, 2.773, 5.984], [10.083, 5.719, 3.029], [5.455, 7.623, 10.422], [5.387, 10.331, 0.594], [2.66, 3.404, 3.406], [7.401, 9.268, 9.362], [8.093, 10.085, 1.136], [9.559, 7.062, 8.037], [1.122, 5.181, 5.781], [8.309, 7.76, 2.603], [3.182, 0.984, 1.424], [8.193, 4.843, 5.611], [4.547, 1.23, 5.45], [9.176, 10.09, 7.417], [1.475, 7.809, 5.094], [10.445, 5.196, 0.174], [6.823, 3.753, 7.701], [5.123, 6.22, 8.078], [8.794, 7.411, 10.784], [2.172, 10.611, 6.541], [1.317, 3.087, 0.553], [3.799, 6.708, 3.994], [0.671, 1.884, 8.461], [1.659, 5.851, 1.896], [5.754, 0.611, 2.865], [4.11, 1.291, 8.24], [4.502, 8.434, 6.208], [3.019, 6.403, 10.499], [2.505, 2.763, 6.505], [0.684, 8.856, 7.998], [9.792, 10.105, 4.747], [8.706, 2.52, 0.438], [10.377, 10.575, 9.825], [0.293, 0.828, 1.228], [0.667, 8.055, 10.609], [8.396, 0.953, 3.032], [7.336, 4.97, 10.274], [2.034, 4.207, 8.881], [10.778, 3.071, 3.056], [4.765, 5.39, 1.453], [4.32, 4.622, 6.181]], "Sn": [[7.004, 0.955, 1.29], [8.618, 3.254, 6.845], [1.66, 4.935, 10.778], [6.951, 3.1, 9.745], [4.187, 10.56, 6.829], [1.62, 1.972, 2.252], [4.218, 10.247, 2.236], [8.34, 8.98, 6.012], [0.982, 9.868, 0.663], [0.877, 3.662, 7.259], [8.887, 9.7, 2.972], [5.283, 8.162, 4.349], [0.953, 10.78, 8.167], [5.884, 4.199, 2.471], [8.363, 6.206, 4.051], [3.814, 3.026, 4.991]]}}, "run_times": ["melt and quench on the learned potential PET-MAD-S 1.6 (98 atoms): 10,364 s on 4 vCPUs (Intel Xeon).", "r²SCAN response to a field in our DFT code, 4 runs (98 to 103 atoms): 29 to 44 s each on one H100."]}